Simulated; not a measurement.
{"formula": "RuO2", "space_group": "P4_2/mnm", "property": "the optical frequencies, with the atoms that move in each", "method": {"name": "lattice dynamics at Γ, starting from the crystal as relaxed in PBE0", "program": "our DFT code", "run_in": "PBE0", "as_run": ["Our DFT code calculated the vibrations at Γ by perturbation theory in PBE0, for the relaxed crystal, in its magnetic order. The force constants come from a coarser k-mesh than usual, on which soft polar vibrations come out too soft."], "in_general": "The harmonic frequencies at the zone centre of the primitive cell are calculated in the ground state's own method and magnetic order, for a metal or an insulator. They leave out the longitudinal shift, anharmonicity and the rest of the zone, so they can't show that a crystal is stable. Against 15 or more crystals' measurements, r²SCAN's and HSE06's highest frequency was typically 2 or 3% off, more if soft. Our DFT code gives the force constants, or VASP the forces on displaced atoms, from which our own scripts take them. The scripts impose the crystal's symmetry and the acoustic sum rule, and find the modes."}, "notes": ["Our DFT code calculated the vibrations at Γ by perturbation theory in PBE0, for the relaxed crystal, in its magnetic order. The force constants come from a coarser k-mesh than usual, on which soft polar vibrations come out too soft."], "structure": {"cell": {"a": 4.497, "c": 3.098}, "sites": [["Ru", "2a", 0, 0, 0], ["O", "4f", 0.3043, 0.3043, 0]], "relaxed_in": "PBE0", "starting_structure": "a measured one from the Crystallography Open Database"}, "values": {"lowest_optical_vibration_at_Γ_in_cm⁻¹": 181, "highest_vibration_at_Γ_without_the_longitudinal_shift_in_cm⁻¹": 796}, "notes_on_the_results": {"notes": ["Optical vibrations at Γ in cm⁻¹, each with the element that has the largest share of its kinetic energy: 181 (94% Ru), 184 (100% O), 311 (×2, 97% Ru), 382 (×2, 86% O), 407 (100% O), 503 (76% O), 566 (×2, 100% O), 591 (94% O), 641 (×2, 87% O), 712 (100% O), 796 (100% O).", "Each element's frequency in cm⁻¹, if one of its atoms moved in every primitive cell, all in step, with the other atoms held, as a root mean square over sites and directions: Ru 272 and O 538. That leaves out the forces between an atom and its own copies, the nearest 3.1 Å away, so an atom that moved alone could be far faster. The root mean square of all the frequencies at Γ, with the three acoustic ones as zero, is 467 cm⁻¹."]}, "run_times": {"this_calculation": ["Our DFT code, PBE0 DFPT Γ-point phonons with their ground state (6 atoms, 175 k-points, spin-polarised): 6.6 min on 16 vCPUs (AMD EPYC)."]}}